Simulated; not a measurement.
{"formula": "Cr5Rh6Si", "space_group": "Immm", "property": "orbital make-up of the electronic states", "method": {"name": "r²SCAN, with Löwdin's projections of the states", "program": "our DFT code", "known_error": "In our tests on 61 crystals, our DFT code and VASP agreed within 0.05 eV on a centre and 1 point on a share nine times in ten, but another choice of orbitals often changes a share by 10 to 60% of itself, and typically moves a centre by 0.1 eV, or by 0.3 for an early metal's d and 0.7 for a metal's p."}, "notes": ["Our DFT code projects the states on free atoms' orbitals, made orthogonal by Löwdin's method, and our own script averages over energy, so counts and shares are approximate.", "A shell's centre is the mean energy of the middle 80% of its filled states, over all its element's atoms, and its marks are the means around their 10% and 90% points. Its count includes its share of the bonds, so a formally empty shell has one too.", "Energies are from the Fermi level, and states are counted down to −12 eV, or −17 for Cr 3d and Si 3p. A shell may have gaps between its marks, so its centre is a mean and needn't be a level. Weight in a distant band can pull a mark far out, and the centre too.", "Densities of states are of both spins, and are converged to about 5%, except beside narrow peaks and in dips. Those at the Fermi level are averaged over about 0.1 eV, so beside a steep edge they take in its tail.", "The rest of the states lies in shells that aren't named, such as most elements' outer s, or in no orbital, as between the atoms. Most metals' empty p shells aren't projected on, so their neighbours' counts and shares take in part of that weight.", "The remaining notes are on the crystal's structure and ground state.", "r²SCAN can give a metal moments that are too large, or that the real one lacks, and can choose the wrong order.", "r²SCAN's large moments on Cr made several metals' volumes over 5% too large in our tests."], "structure": {"cell": {"a": 3.979, "b": 6.889, "c": 11.742}, "sites": [["Cr", "2a", 0, 0, 0], ["Cr", "4i", 0, 0, 0.3128], ["Cr", "4j", 0.5, 0, 0.1499], ["Rh", "4h", 0, 0.2112, 0.5], ["Rh", "8l", 0, 0.2715, 0.1652], ["Si", "2d", 0.5, 0, 0.5]], "relaxed_in": "r²SCAN", "starting_structure": "a calculated one from the Alexandria database"}, "values": {"filled_shells": {"Cr 3d": {"electrons_per_atom": 4.9, "centre_eV": -2.03, "lower_mark_eV": -4.4, "upper_mark_eV": -0.5}, "Rh 4d": {"electrons_per_atom": 8.3, "centre_eV": -2.99, "lower_mark_eV": -5.0, "upper_mark_eV": -1.0}, "Si 3p": {"electrons_per_atom": 2.8, "centre_eV": -4.59, "lower_mark_eV": -6.4, "upper_mark_eV": -1.0}}, "states_at_the_fermi_level_per_eV_per_atom": 0.65, "mean_states_per_eV_per_atom_in_ranges_from_the_fermi_level": {"−1.5 to 0 eV": 1.2, "−0.3 to 0 eV": 0.74, "0 to 0.3 eV": 0.66, "0 to 1.5 eV": 0.52}, "shares_at_the_fermi_level_percent": {"Cr 3d": 45, "Rh 4d": 38, "Si 3p": 3, "the rest": 15}, "states_at_the_fermi_level_per_eV_per_atom_of_its_element": {"Cr 3d": 0.71, "Rh 4d": 0.49, "Si 3p": 0.21}}, "ground_state": {"method": "r²SCAN", "program": "our DFT code", "energy_above_hull_meV_per_atom": 0, "magnetic_order": "antiferromagnetic"}, "notes_on_the_results": {"notes": ["Within 1.5 eV of the Fermi level the density of states, per eV and atom and averaged over about 0.1 eV, is highest (1.55) at −0.85 eV. Within 1.5 eV of the Fermi level it is lowest (0.20) at +1.45 eV."]}, "run_times": {"this_property": ["Our DFT code, r²SCAN single point with density of states (24 atoms, 135 k-points, 1,020-point k-mesh for the density of states, spin-polarised): 2.1 min on 16 vCPUs (AMD EPYC)."]}}